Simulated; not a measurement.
{"material": "amorphous Al₀.₇Y₀.₃O₁.₅ on monolayer MoTe₂", "family": "amorphous insulators on monolayer channels", "design": {"channel": "MoTe2", "host": "Al", "guest": "Y", "share": 0.3, "nitrogen": 0}, "what": "one periodic stack of amorphous Al₀.₇Y₀.₃O₁.₅ and monolayer MoTe₂, with two interfaces", "formula": "Al45Mo12Y19H8O100Te24", "method": "A stack is periodic, with one perfect trigonal prismatic sheet of 12 formula units between the two faces of a film of the insulator. The film was melted and quenched alone by the learned potential PET-MAD, with every mass set to 25 u, and four hydrogens on each face, which extra anions balance (two H₂O in an oxide). Restraints kept it within 21 Å, the anions apart, and each hydrogen on an anion near its face. That potential, with D3's dispersion, laid the sheet on the film and set the stack's height. Then r²SCAN+rVV10 relaxed its atoms for up to about eight steps at Γ, and r²SCAN at one other k-point lined up the sheet and the film's middle by the potentials at their atoms. The insulator's edges are medians over 6 cells of the glass alone, which PET-MAD quenched and r²SCAN relaxed. They are from PBE0 with 1/ε∞ of exact exchange, in one snapshot of PET-MAD's zero-point and 300 K vibrations. The sheet is cut from the 2H crystal, as r²SCAN+rVV10 relaxes that. Its edges are the free sheet's in HSE06, each moved as spin–orbit coupling moves r²SCAN's. The code is our DFT code, but for the crystal, the spin–orbit shifts and the glass's ε∞, which are VASP's.", "check_against_measurements": {"summary": "This method failed its check, against 20 barriers for holes by photoemission on MoS₂ and WS₂ of one or more layers. A change of insulator was 1.31 eV off (root mean square), where 0.5 was allowed and predicting no change gives 1.28. The values were 1.0 eV off, and the worst, one each of TiO₂ and ZnO, 2.5 eV. Three changes of channel on silica were 0.95 eV off, against 0.57. Six conduction edges by internal photoemission were from 0.4 eV too low to 1.4 eV too high. These figures are from before hydrogen was tethered to the anions in the melt. The channel's gap, which the barrier for electrons subtracts, is unchecked, as are the density, the permittivity and the bonds.", "properties": {}}, "caveats": ["The barriers rest on the dipoles of the film's faces, which the potential and the assumed amount of hydrogen set, and the standard errors leave that out. The potential feels no long-range field, and nothing keeps a film unpolarised. So a stack's barriers are for the film's middle, between faces whose own can differ by 2 eV. An insulator that is grown on a sheet may meet it quite differently, and its screening of the sheet's gap isn't included.", "A stack has a gap if r²SCAN gives it over 0.3 eV at its one k-point. The others are averaged in, and the mean is unsound if they are the majority.", "By our own rule, a cell is partly crystallised if its cations' strongest Bragg peak is over half a perfect crystal's. Glassy ones have 0.15 to 0.4 of it, and some lie between.", "The hybrid's gaps of these glasses can miss those of real films by about 2 eV either way. Silica's is 9.9 eV against a measured 8.9 (Afanas'ev and Stesmans, 2000).", "The quick quench leaves defects in some films, such as molecules of water, or silicon with under four anions."], "this_stack": {"electron_barrier_ev": 1.602, "hole_barrier_ev": 3.6, "r2scan_gap_at_one_k_point_ev": 1.525}, "mean_of_all_stacks": {"electron_barrier_ev": 2.07, "hole_barrier_ev": 3.133, "percent_with_a_gap": 100.0}, "partly_crystallised": false, "strongest_bragg_peak_of_the_cations": 0.221, "closest_pair_across_without_hydrogen": {"atoms": "Te–O", "angstrom": 3.03}, "hydrogens_on_no_anion": 0, "oxygens_with_two_or_more_hydrogens": 0, "quench_ps": 15.0, "structure_from_learned_potential": {"lattice_angstrom": [[12.271, 0.0, 0.0], [-6.135, 10.627, 0.0], [0.0, 0.0, 27.169]], "sites_fractional": [["Mo", 0.1756, 0.6702, 0.0697], ["Te", 0.843, 0.336, 0.0031], ["Te", 0.8417, 0.3378, 0.1354], ["Mo", 0.3417, 0.0037, 0.0706], ["Te", 0.0103, 0.674, 0.0036], ["Te", 0.0082, 0.6675, 0.1361], ["Mo", 0.176, 0.1708, 0.0719], ["Te", 0.8455, 0.8392, 0.007], ["Te", 0.8398, 0.8351, 0.1378], ["Mo", 0.3424, 0.5044, 0.0697], ["Te", 0.0087, 0.1694, 0.0056], ["Te", 0.0086, 0.1717, 0.1375], ["Mo", 0.5094, 0.837, 0.0698], ["Te", 0.175, 0.5035, 0.0035], ["Te", 0.1764, 0.5044, 0.1359], ["Mo", 0.5083, 0.3367, 0.0693], ["Te", 0.1744, 0.0038, 0.0054], ["Te", 0.1766, 0.0041, 0.1381], ["Mo", 0.6751, 0.6708, 0.07], ["Te", 0.34, 0.3355, 0.0046], ["Te", 0.3454, 0.3403, 0.1367], ["Mo", 0.8417, 0.0038, 0.0721], ["Te", 0.5096, 0.6707, 0.0031], ["Te", 0.5084, 0.6703, 0.1358], ["Mo", 0.6757, 0.1701, 0.0698], ["Te", 0.3422, 0.8375, 0.0039], ["Te", 0.3424, 0.8361, 0.1359], ["Mo", 0.8436, 0.5041, 0.0684], ["Te", 0.5078, 0.1687, 0.0038], ["Te", 0.5094, 0.1712, 0.1358], ["Mo", 0.0099, 0.8375, 0.0723], ["Te", 0.6749, 0.5044, 0.0029], ["Te", 0.6772, 0.5033, 0.1335], ["Mo", 0.0092, 0.3378, 0.0703], ["Te", 0.6773, 0.0035, 0.0043], ["Te", 0.673, 0.0028, 0.1369], ["O", 0.6805, 0.7028, 0.6381], ["O", 0.46, 0.6699, 0.8667], ["O", 0.0785, 0.3767, 0.3618], ["Al", 0.0176, 0.1143, 0.8146], ["Y", 0.4154, 0.1286, 0.4786], ["O", 0.0247, 0.0951, 0.8819], ["Y", 0.1106, 0.0099, 0.5235], ["Al", 0.8394, 0.8343, 0.7616], ["O", 0.8449, 0.7921, 0.2738], ["O", 0.2159, 0.0164, 0.4461], ["O", 0.8307, 0.2962, 0.5418], ["Al", 0.0341, 0.2894, 0.6873], ["O", 0.0059, 0.6855, 0.4115], ["O", 0.2286, 0.0602, 0.6956], ["O", 0.9866, 0.7027, 0.6275], ["O", 0.7602, 0.9904, 0.6243], ["Al", 0.9527, 0.3035, 0.5033], ["O", 0.4832, 0.7765, 0.6123], ["Al", 0.2586, 0.5245, 0.5077], ["Al", 0.2589, 0.7923, 0.7934], ["O", 0.8, 0.8387, 0.9032], ["Y", 0.2933, 0.5223, 0.377], ["O", 0.9554, 0.1705, 0.5274], ["Al", 0.2976, 0.5663, 0.7468], ["O", 0.5456, 0.3569, 0.3285], ["O", 0.6, 0.3499, 0.4998], ["O", 0.2565, 0.4405, 0.455], ["O", 0.2814, 0.1409, 0.3523], ["Y", 0.3057, 0.7581, 0.6578], ["O", 0.5077, 0.9021, 0.6958], ["O", 0.3175, 0.2981, 0.8847], ["Y", 0.4197, 0.2655, 0.8227], ["Y", 0.7927, 0.9844, 0.5455], ["O", 0.2145, 0.6282, 0.7824], ["O", 0.519, 0.4758, 0.8241], ["Al", 0.6421, 0.6377, 0.3885], ["Al", 0.9729, 0.4567, 0.7535], ["O", 0.9726, 0.9998, 0.668], ["Al", 0.8398, 0.0127, 0.6804], ["O", 0.0878, 0.4557, 0.5197], ["O", 0.4101, 0.6837, 0.5037], ["O", 0.4578, 0.6785, 0.7664], ["O", 0.9238, 0.7902, 0.7186], ["Y", 0.3625, 0.8277, 0.5416], ["O", 0.9668, 0.5748, 0.7169], ["Al", 0.9021, 0.5555, 0.6563], ["Al", 0.8225, 0.7577, 0.5201], ["O", 0.969, 0.5082, 0.8162], ["O", 0.7208, 0.2161, 0.6369], ["O", 0.1772, 0.7362, 0.8526], ["Al", 0.821, 0.1748, 0.7643], ["O", 0.2807, 0.429, 0.7736], ["Y", 0.4446, 0.4446, 0.2892], ["O", 0.3014, 0.4733, 0.5609], ["O", 0.8909, 0.1582, 0.7088], ["Al", 0.5432, 0.429, 0.463], ["O", 0.5501, 0.5245, 0.511], ["O", 0.9222, 0.1758, 0.8076], ["Al", 0.1045, 0.8292, 0.8443], ["Al", 0.6435, 0.31, 0.6441], ["O", 0.5443, 0.4754, 0.6046], ["O", 0.6637, 0.0744, 0.7689], ["O", 0.8706, 0.0797, 0.3756], ["O", 0.3653, 0.3913, 0.3619], ["O", 0.188, 0.8065, 0.7285], ["Y", 0.3249, 0.4723, 0.854], ["O", 0.2262, 0.9336, 0.8037], ["Y", 0.8655, 0.9041, 0.3342], ["Al", 0.4248, 0.2822, 0.3749], ["O", 0.0296, 0.9252, 0.3764], ["Y", 0.5555, 0.7413, 0.6933], ["O", 0.6044, 0.9676, 0.5349], ["O", 0.7928, 0.6156, 0.5455], ["O", 0.1944, 0.2093, 0.5078], ["O", 0.414, 0.0499, 0.7347], ["O", 0.2952, 0.2568, 0.2695], ["O", 0.8054, 0.5566, 0.3233], ["Al", 0.703, 0.9853, 0.3858], ["Al", 0.6316, 0.5459, 0.6575], ["Y", 0.8865, 0.8064, 0.6363], ["Al", 0.5837, 0.0067, 0.4707], ["O", 0.5995, 0.7742, 0.2431], ["O", 0.2859, 0.0315, 0.5452], ["O", 0.7583, 0.8846, 0.7212], ["O", 0.6385, 0.4992, 0.4102], ["O", 0.1654, 0.4829, 0.873], ["O", 0.6499, 0.8657, 0.8296], ["O", 0.9469, 0.831, 0.4773], ["O", 0.5715, 0.5512, 0.7146], ["O", 0.4615, 0.1984, 0.6393], ["O", 0.4167, 0.941, 0.4674], ["Y", 0.2091, 0.7982, 0.4313], ["O", 0.1583, 0.2502, 0.6906], ["Al", 0.0166, 0.7286, 0.7369], ["Al", 0.5143, 0.9863, 0.7494], ["O", 0.1691, 0.1758, 0.7927], ["O", 0.525, 0.6519, 0.4184], ["Al", 0.2494, 0.9725, 0.7404], ["Al", 0.4901, 0.7752, 0.8174], ["O", 0.7972, 0.76, 0.3938], ["Al", 0.1245, 0.5734, 0.8407], ["O", 0.9963, 0.2826, 0.6244], ["O", 0.9355, 0.9436, 0.8087], ["Al", 0.6237, 0.5419, 0.7733], ["Al", 0.6674, 0.2648, 0.5317], ["O", 0.1193, 0.187, 0.4117], ["Al", 0.6796, 0.3193, 0.7668], ["O", 0.6019, 0.2836, 0.7097], ["O", 0.0492, 0.8773, 0.8905], ["O", 0.6444, 0.9095, 0.446], ["O", 0.6812, 0.3676, 0.5824], ["O", 0.5063, 0.2095, 0.4049], ["O", 0.3332, 0.6117, 0.6862], ["Y", 0.6547, 0.6922, 0.867], ["O", 0.6622, 0.8687, 0.341], ["O", 0.0744, 0.4178, 0.7248], ["Y", 0.0426, 0.6112, 0.5588], ["Al", 0.2433, 0.293, 0.4536], ["O", 0.7367, 0.4855, 0.7796], ["O", 0.6496, 0.1755, 0.4737], ["Al", 0.9441, 0.7862, 0.4155], ["Al", 0.6928, 0.4367, 0.3586], ["Y", 0.5876, 0.0042, 0.6199], ["Al", 0.3957, 0.083, 0.5924], ["O", 0.2184, 0.6798, 0.5905], ["O", 0.7681, 0.3603, 0.3862], ["Al", 0.1326, 0.1032, 0.6628], ["O", 0.6837, 0.7751, 0.5146], ["O", 0.6367, 0.5262, 0.2438], ["O", 0.9855, 0.7247, 0.8012], ["Al", 0.9421, 0.9232, 0.8765], ["O", 0.7284, 0.6981, 0.7928], ["Y", 0.4992, 0.6187, 0.5725], ["O", 0.7983, 0.5928, 0.8754], ["O", 0.5273, 0.1314, 0.5542], ["Y", 0.1437, 0.282, 0.5723], ["Al", 0.2473, 0.2863, 0.7467], ["O", 0.9419, 0.2995, 0.4395], ["O", 0.1957, 0.6264, 0.4032], ["Al", 0.9994, 0.231, 0.3946], ["O", 0.9074, 0.8902, 0.5622], ["Al", 0.8685, 0.3059, 0.6072], ["Al", 0.5627, 0.7487, 0.4697], ["O", 0.7397, 0.4914, 0.6627], ["O", 0.3852, 0.2745, 0.7423], ["Al", 0.8629, 0.5721, 0.8208], ["O", 0.4047, 0.6125, 0.3102], ["O", 0.1753, 0.7476, 0.5046], ["O", 0.624, 0.6335, 0.3235], ["Al", 0.1581, 0.0649, 0.3962], ["O", 0.3919, 0.3038, 0.4438], ["Al", 0.6508, 0.2147, 0.4093], ["O", 0.939, 0.4658, 0.6193], ["O", 0.4236, 0.8705, 0.797], ["O", 0.156, 0.1243, 0.6004], ["O", 0.6275, 0.0687, 0.393], ["Al", 0.7512, 0.6346, 0.2868], ["Y", 0.9928, 0.4855, 0.3935], ["O", 0.5735, 0.2457, 0.8136], ["Al", 0.434, 0.1904, 0.7038], ["Al", 0.6402, 0.4738, 0.5527], ["O", 0.381, 0.9404, 0.6145], ["O", 0.8238, 0.3209, 0.7559], ["Al", 0.5598, 0.7353, 0.3044], ["H", 0.6869, 0.8028, 0.2364], ["H", 0.2711, 0.1733, 0.3188], ["H", 0.653, 0.4608, 0.2333], ["H", 0.2657, 0.2048, 0.2407], ["H", 0.9857, 0.1332, 0.9007], ["H", 0.2368, 0.2302, 0.8954], ["H", 0.8548, 0.6403, 0.9018], ["H", 0.7008, 0.9528, 0.8206]]}, "structure_after_r2scan": {"lattice_angstrom": [[12.271, 0.0, 0.0], [-6.135, 10.627, 0.0], [0.0, 0.0, 27.169]], "sites_fractional": [["Mo", 0.2267, 0.6788, 0.0687], ["Te", 0.8944, 0.3451, 0.0025], ["Te", 0.8931, 0.3453, 0.135], ["Mo", 0.3941, 0.013, 0.0693], ["Te", 0.0612, 0.6806, 0.0023], ["Te", 0.0608, 0.6774, 0.1358], ["Mo", 0.2264, 0.1785, 0.0702], ["Te", 0.8978, 0.8474, 0.0049], ["Te", 0.8931, 0.8452, 0.1361], ["Mo", 0.3944, 0.5136, 0.0688], ["Te", 0.0607, 0.1797, 0.0043], ["Te", 0.0596, 0.1795, 0.1362], ["Mo", 0.5606, 0.8446, 0.068], ["Te", 0.227, 0.5123, 0.0026], ["Te", 0.228, 0.5135, 0.1354], ["Mo", 0.5603, 0.3439, 0.0693], ["Te", 0.2265, 0.0124, 0.0036], ["Te", 0.2282, 0.0125, 0.1363], ["Mo", 0.7271, 0.6798, 0.0689], ["Te", 0.3935, 0.3448, 0.0041], ["Te", 0.3947, 0.3472, 0.1353], ["Mo", 0.8933, 0.0128, 0.0698], ["Te", 0.5613, 0.6777, 0.0016], ["Te", 0.5606, 0.6794, 0.1348], ["Mo", 0.7262, 0.1784, 0.0688], ["Te", 0.3932, 0.846, 0.0025], ["Te", 0.3945, 0.845, 0.1348], ["Mo", 0.8962, 0.5126, 0.0684], ["Te", 0.5596, 0.1784, 0.0025], ["Te", 0.5606, 0.1784, 0.1358], ["Mo", 0.0621, 0.8453, 0.0704], ["Te", 0.7268, 0.5118, 0.0033], ["Te", 0.7298, 0.5127, 0.1335], ["Mo", 0.0609, 0.3465, 0.0695], ["Te", 0.7282, 0.0126, 0.0024], ["Te", 0.7245, 0.0107, 0.1353], ["O", 0.6644, 0.696, 0.6405], ["O", 0.4463, 0.6615, 0.8695], ["O", 0.0702, 0.3787, 0.3629], ["Al", 0.0079, 0.1052, 0.8137], ["Y", 0.4024, 0.13, 0.477], ["O", 0.0087, 0.0873, 0.8809], ["Y", 0.1025, 0.0105, 0.5242], ["Al", 0.8246, 0.824, 0.7622], ["O", 0.8323, 0.8009, 0.2737], ["O", 0.2056, 0.0183, 0.4467], ["O", 0.8214, 0.2917, 0.5413], ["Al", 0.0231, 0.2828, 0.6873], ["O", 0.9972, 0.688, 0.4106], ["O", 0.22, 0.0543, 0.6947], ["O", 0.9766, 0.6966, 0.629], ["O", 0.7553, 0.9851, 0.6253], ["Al", 0.9487, 0.3057, 0.504], ["O", 0.4758, 0.772, 0.6171], ["Al", 0.2526, 0.5298, 0.5088], ["Al", 0.2415, 0.783, 0.7934], ["O", 0.7839, 0.8326, 0.9042], ["Y", 0.2831, 0.5236, 0.3776], ["O", 0.9567, 0.1748, 0.5275], ["Al", 0.2664, 0.5467, 0.7458], ["O", 0.5377, 0.362, 0.3288], ["O", 0.6102, 0.3655, 0.4971], ["O", 0.2496, 0.4437, 0.4568], ["O", 0.2727, 0.1467, 0.3535], ["Y", 0.2986, 0.7546, 0.6591], ["O", 0.4951, 0.8921, 0.6999], ["O", 0.3022, 0.2942, 0.8844], ["Y", 0.4044, 0.2537, 0.824], ["Y", 0.7896, 0.9911, 0.5469], ["O", 0.19, 0.6169, 0.7816], ["O", 0.5028, 0.4635, 0.824], ["Al", 0.6334, 0.6459, 0.3881], ["Al", 0.9636, 0.4519, 0.7546], ["O", 0.9621, 0.9885, 0.6687], ["Al", 0.8314, 0.0039, 0.6818], ["O", 0.0807, 0.4586, 0.5212], ["O", 0.4025, 0.6906, 0.5049], ["O", 0.428, 0.6573, 0.77], ["O", 0.9054, 0.7781, 0.7182], ["Y", 0.3449, 0.8315, 0.5422], ["O", 0.9535, 0.567, 0.7176], ["Al", 0.8896, 0.5486, 0.657], ["Al", 0.8129, 0.7619, 0.5197], ["O", 0.9518, 0.4989, 0.8175], ["O", 0.709, 0.2093, 0.6353], ["O", 0.1616, 0.7289, 0.8529], ["Al", 0.8111, 0.1686, 0.7642], ["O", 0.2595, 0.4128, 0.7725], ["Y", 0.436, 0.4507, 0.2898], ["O", 0.2962, 0.478, 0.5616], ["O", 0.8791, 0.1515, 0.708], ["Al", 0.5413, 0.4363, 0.4624], ["O", 0.5457, 0.5289, 0.5113], ["O", 0.9195, 0.1741, 0.8049], ["Al", 0.0901, 0.8231, 0.8445], ["Al", 0.6327, 0.3044, 0.6429], ["O", 0.5335, 0.4717, 0.6043], ["O", 0.6539, 0.0672, 0.7703], ["O", 0.8651, 0.0824, 0.3783], ["O", 0.3591, 0.3969, 0.3632], ["O", 0.174, 0.8, 0.7283], ["Y", 0.3123, 0.4662, 0.8517], ["O", 0.2123, 0.9258, 0.8036], ["Y", 0.8578, 0.9118, 0.3346], ["Al", 0.4181, 0.2864, 0.375], ["O", 0.0214, 0.9286, 0.3767], ["Y", 0.5374, 0.7267, 0.6981], ["O", 0.5966, 0.9712, 0.5401], ["O", 0.7829, 0.6247, 0.5503], ["O", 0.1992, 0.2135, 0.5098], ["O", 0.4025, 0.0418, 0.7349], ["O", 0.2799, 0.261, 0.2732], ["O", 0.795, 0.5644, 0.3209], ["Al", 0.6945, 0.9956, 0.3848], ["Al", 0.6169, 0.5383, 0.6583], ["Y", 0.8704, 0.795, 0.6347], ["Al", 0.5715, 0.0096, 0.479], ["O", 0.5786, 0.7855, 0.2448], ["O", 0.2702, 0.0128, 0.546], ["O", 0.7451, 0.878, 0.7227], ["O", 0.6311, 0.5074, 0.4089], ["O", 0.1531, 0.4761, 0.8716], ["O", 0.6312, 0.8529, 0.8271], ["O", 0.938, 0.8315, 0.4773], ["O", 0.5558, 0.5414, 0.7156], ["O", 0.4519, 0.1941, 0.6384], ["O", 0.4066, 0.9428, 0.4688], ["Y", 0.1974, 0.7968, 0.4314], ["O", 0.1451, 0.2403, 0.6906], ["Al", 0.0025, 0.7215, 0.7365], ["Al", 0.502, 0.9792, 0.7529], ["O", 0.1591, 0.1599, 0.7918], ["O", 0.5176, 0.6609, 0.4188], ["Al", 0.2376, 0.9666, 0.7405], ["Al", 0.4696, 0.7614, 0.8191], ["O", 0.7893, 0.7647, 0.394], ["Al", 0.1076, 0.5661, 0.842], ["O", 0.9871, 0.2787, 0.6243], ["O", 0.9214, 0.9341, 0.8089], ["Al", 0.6088, 0.5319, 0.7741], ["Al", 0.6605, 0.2678, 0.5292], ["O", 0.1136, 0.1916, 0.4143], ["Al", 0.6686, 0.3127, 0.7661], ["O", 0.5925, 0.2754, 0.7087], ["O", 0.0345, 0.8707, 0.8906], ["O", 0.6287, 0.9219, 0.4459], ["O", 0.6722, 0.3655, 0.5817], ["O", 0.4965, 0.2102, 0.405], ["O", 0.3172, 0.6031, 0.6868], ["Y", 0.6397, 0.685, 0.8691], ["O", 0.6545, 0.8715, 0.3433], ["O", 0.0663, 0.4141, 0.7246], ["Y", 0.0337, 0.6087, 0.5603], ["Al", 0.2402, 0.2979, 0.4553], ["O", 0.7236, 0.4781, 0.7791], ["O", 0.6429, 0.1748, 0.4707], ["Al", 0.9354, 0.7892, 0.415], ["Al", 0.6865, 0.4457, 0.3575], ["Y", 0.5797, 0.9914, 0.6259], ["Al", 0.3877, 0.0804, 0.591], ["O", 0.2102, 0.6817, 0.5912], ["O", 0.7605, 0.3706, 0.3871], ["Al", 0.1209, 0.0944, 0.6624], ["O", 0.6773, 0.7847, 0.5131], ["O", 0.6222, 0.5372, 0.2421], ["O", 0.9721, 0.7179, 0.8008], ["Al", 0.9263, 0.9159, 0.8776], ["O", 0.7119, 0.6886, 0.7933], ["Y", 0.4941, 0.622, 0.5732], ["O", 0.7852, 0.5879, 0.8749], ["O", 0.5108, 0.1391, 0.5477], ["Y", 0.1425, 0.2844, 0.5735], ["Al", 0.2351, 0.2733, 0.7465], ["O", 0.9358, 0.3037, 0.4406], ["O", 0.1857, 0.627, 0.4048], ["Al", 0.9928, 0.2337, 0.3961], ["O", 0.8986, 0.8922, 0.5624], ["Al", 0.8581, 0.3006, 0.6069], ["Al", 0.5537, 0.7587, 0.4694], ["O", 0.7272, 0.4863, 0.6625], ["O", 0.3755, 0.2663, 0.7425], ["Al", 0.8488, 0.5655, 0.8206], ["O", 0.3942, 0.6163, 0.3122], ["O", 0.1601, 0.7421, 0.5046], ["O", 0.6137, 0.6392, 0.3233], ["Al", 0.1489, 0.0682, 0.3967], ["O", 0.3891, 0.3102, 0.4444], ["Al", 0.6431, 0.2177, 0.4059], ["O", 0.9273, 0.4598, 0.6198], ["O", 0.4064, 0.8596, 0.7983], ["O", 0.1459, 0.1199, 0.6002], ["O", 0.6336, 0.0903, 0.3776], ["Al", 0.74, 0.6426, 0.2849], ["Y", 0.9829, 0.4854, 0.3939], ["O", 0.5597, 0.2373, 0.8119], ["Al", 0.424, 0.1827, 0.7034], ["Al", 0.6341, 0.4761, 0.553], ["O", 0.3802, 0.9415, 0.6145], ["O", 0.8139, 0.3147, 0.7557], ["Al", 0.5487, 0.7416, 0.3058], ["H", 0.666, 0.8231, 0.2359], ["H", 0.2612, 0.1799, 0.3198], ["H", 0.6423, 0.4836, 0.223], ["H", 0.2596, 0.2112, 0.2438], ["H", 0.9752, 0.1303, 0.8999], ["H", 0.2242, 0.2298, 0.8986], ["H", 0.8403, 0.6311, 0.9022], ["H", 0.68, 0.9393, 0.8166]]}, "definitions": "The barrier for holes is the channel's valence edge less the insulator's, and that for electrons is the insulator's conduction edge less the channel's. By our own rule, the glass's valence edge passes over one filled level for every 20 anions, which in oxides usually puts it 0.2 to 0.7 eV under the highest, and with nitrogen can put it further. Its conduction edge passes over up to as many empty levels that are spread over fewer than ten atoms.", "run_times": ["r²SCAN and HSE06 on the channel in our DFT code, 2 runs (3 to 12 atoms): 17 to 235 s each on 16 vCPUs (AMD EPYC, Intel Xeon).", "melt, quench and vibrations of the glass with PET-MAD, 6 runs (115 atoms): 1,015 to 2,264 s each on 4 vCPUs (AMD EPYC, Intel Xeon).", "r²SCAN relaxation of the glass in our DFT code, 6 runs (115 atoms): 102 to 998 s each on 16 vCPUs (AMD EPYC, Intel Xeon).", "levels of the glass in our DFT code, once with HSE06 and twice with dielectric-dependent PBE0, 6 runs (115 atoms): 194 to 282 s each on 16 vCPUs (AMD EPYC, Intel Xeon).", "melt and quench of the film with PET-MAD, 16 runs (172 atoms): 1,478 to 4,420 s each on 4 vCPUs (AMD EPYC, Intel Xeon).", "relaxation of the sheet on the film with PET-MAD and D3, 16 runs (208 atoms): 349 to 1,325 s each on 4 vCPUs (AMD EPYC, Intel Xeon).", "r²SCAN+rVV10 relaxation of the stack in our DFT code, 16 runs (208 atoms): 93 to 242 s each on 16 vCPUs (AMD EPYC, Intel Xeon)."]}